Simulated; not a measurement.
{"formula": "Ge4Te3Se", "space_group": "R3m", "property": "lattice thermal conductivity", "of": {"temperature_K": 300}, "method": {"name": "the phonons' Boltzmann equation with three-phonon, four-phonon and isotope scattering, and wave-like tunnelling between branches, on forces from r²SCAN+rVV10", "program": "The DFT code, phono3py 4.13 and FourPhonon 1.3, with our own scripts for the force constants", "known_error": "In our test of r²SCAN near 300 K on 44 crystals that are bonded in three dimensions, it lay typically 13% above single crystals' measured values and 50% above polycrystals', and one in ten was off by a factor of 2."}, "notes": ["The conductivity is the ordered model's. Scattering by disorder is left out, so the disordered alloy's may be several times lower, above all where it mixes unlike masses.", "The conductivity is a mean over directions, for the perfect lattice as it is at 0 K, whether or not that survives to this temperature.", "The force constants were fitted to the forces in 170 randomly displaced supercells, with Born charges found by perturbation theory with r²SCAN.", "The strongest bonds set the cubic forces' share, which says little of a loosely held atom.", "The carriers' medians are weighted by the heat that each mode carries, and that of the free path needn't be the product of the other two. These medians follow whichever modes still carry the heat, so more scattering can raise them.", "Branches are counted from the lowest at each wavevector.", "The phonons' mesh has 1,701 wavevectors, and a listed mode's share of the heat is that of all its equivalent wavevectors together. The modes nearest Γ also stand for the longer waves that the mesh misses, so their shares, and those of the lowest frequencies, depend on the mesh.", "Tunnelling between branches is in the conductivity, and is left out of the shares of the heat and of the medians. Tunnelling isn't calculated again for any figure in grains, with one isotope or without four-phonon scattering.", "The grains' walls are taken to scatter every phonon.", "Wavevectors q are in the reciprocal axes of the conventional cell.", "The values leave out spin–orbit coupling.", "The remaining notes are on the crystal's structure and ground state.", "The ground state's two gaps alone don't show whether spin–orbit coupling has inverted the bands."], "caution": "The crystal's structure or ground state is in some doubt; see the notes after the results.", "structure": {"cell": {"a": 8.236, "c": 10.785}, "sites": [["Ge", "3a", 0, 0, 0], ["Ge", "9b", 0.1575, 0.8425, 0.3335], ["Te", "9b", 0.1664, 0.8336, 0.802], ["Se", "3a", 0, 0, 0.4559]], "relaxed_in": "r²SCAN+rVV10", "starting_structure": "an ordered model of a disordered alloy, made by putting other elements into a structure from the Materials Project or the Crystallography Open Database and relaxing it with the learned potential PET-OMat"}, "values": {"conductivity_W_per_m_K": 2.3, "conductivity_by_axis_W_per_m_K": {"a": 2.5, "b": 2.5, "c": 2.0}, "isotopically_pure_conductivity_W_per_m_K": 2.4, "conductivity_in_100_nm_grains_W_per_m_K": 2.0, "lattice_thermal_diffusivity_mm2_per_s": 1.5, "isochoric_heat_capacity_MJ_per_m3_K": 1.53, "heat_carriers": {"median_free_path_nm": 8.8, "median_speed_km_per_s": 1.5, "median_lifetime_ps": 6.0, "percent_of_heat_capacity_that_carries_half_the_heat": 4.8}, "frequency_below_which_heat_is_carried_cm-1": {"50%": 51, "90%": 116}, "percent_of_heat_by_frequency_cm-1": {"0 to 20": 10, "20 to 40": 28, "40 to 60": 21, "60 to 80": 18, "80 to 100": 12, "100 to 120": 3, "120 to 140": 4, "140 to 160": 2, "over 160": 3}, "percent_of_heat_by_branch": {"1": 20, "2": 18, "3": 19, "4": 5, "5": 3, "6": 2, "7 to 24": 33}, "modes_that_carry_the_most_heat": [{"branch": 3, "at": "q = (1/9, 0, 0)", "equivalent_wavevectors": 6, "frequency_cm-1": 21, "speed_km_per_s": 4.2, "lifetime_ps": 23, "percent_of_heat": 2.5}, {"branch": 2, "at": "q = (1/9, 0, 0)", "equivalent_wavevectors": 6, "frequency_cm-1": 12, "speed_km_per_s": 2.6, "lifetime_ps": 39, "percent_of_heat": 1.6}, {"branch": 3, "at": "q = (0, 1/9, 1/7)", "equivalent_wavevectors": 6, "frequency_cm-1": 23, "speed_km_per_s": 3.3, "lifetime_ps": 26, "percent_of_heat": 1.4}, {"branch": 1, "at": "q = (1/9, 0, 0)", "equivalent_wavevectors": 6, "frequency_cm-1": 12, "speed_km_per_s": 2.4, "lifetime_ps": 37, "percent_of_heat": 1.4}, {"branch": 3, "at": "q = (1/9, 0, 1/7)", "equivalent_wavevectors": 6, "frequency_cm-1": 29, "speed_km_per_s": 4.2, "lifetime_ps": 14, "percent_of_heat": 1.2}, {"branch": 2, "at": "q = (1/9, 1/9, 1/7)", "equivalent_wavevectors": 12, "frequency_cm-1": 23, "speed_km_per_s": 3.1, "lifetime_ps": 14, "percent_of_heat": 1.1}, {"branch": 1, "at": "q = (0, 1/9, 1/7)", "equivalent_wavevectors": 6, "frequency_cm-1": 13, "speed_km_per_s": 2.8, "lifetime_ps": 28, "percent_of_heat": 1.1}, {"branch": 3, "at": "q = (1/9, 1/9, 1/7)", "equivalent_wavevectors": 12, "frequency_cm-1": 39, "speed_km_per_s": 3.8, "lifetime_ps": 9.3, "percent_of_heat": 1.1}], "heat_capacity_weighted_anharmonic_linewidth_percent_of_frequency": 2.0, "cubic_forces_at_classical_thermal_displacements_percent_of_harmonic": 24, "four_phonon_percent_of_heat_carrying_phonons_scattering": 11, "tunnelling_percent_of_conductivity": 7}, "ground_state": {"method": "r²SCAN+rVV10", "program": "dft", "energy_above_hull_meV_per_atom": 47, "magnetic_order": "none"}, "notes_on_the_results": {"notes": ["The conductivity would be 15% higher without four-phonon scattering, and 4% lower in the relaxation-time approximation.", "Our own correction for the longest sound waves, which phono3py's mesh samples poorly, gives 5% of the conductivity.", "A separate calculation of its harmonic spectrum, by frozen waves, found no imaginary mode at its own wavevectors.", "The remaining notes are on the crystal's structure and ground state.", "In r²SCAN+rVV10, a gap as narrow as this crystal's is often half the real one, or less."]}, "run_times": {"this_property": ["Drawing of randomly displaced supercells: 1 s on 4 vCPUs (Intel Xeon).", "r²SCAN+rVV10 single point, 174 runs: from 15 s (24 atoms, 3×3×3 k-mesh) to 93 s (40 atoms, 40 k-points) on 16 vCPUs, summing to 2.3 h.", "r²SCAN DFPT permittivity and Born charges with their ground state (8 atoms, 196 k-points, 2,000-point k-mesh for the density and further k-points of its own for the field's response): 3.4 min on 16 vCPUs (AMD EPYC).", "phono3py and FourPhonon, phonon Boltzmann transport with three-phonon scattering and randomly sampled four-phonon processes, after a fit of force constants to given forces (8 atoms, 1,701 three-phonon q-points): 4.1 min on 16 vCPUs (AMD EPYC).", "Together these used 38 vCPU-hours."]}}